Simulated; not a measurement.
{"material": "amorphous Al₀.₈Sn₀.₂O₁.₃₇N₀.₁₅ on GaN", "family": "amorphous insulators on GaN and silicon carbide", "design": {"channel": "GaN", "host": "Al", "guest": "Sn", "share": 0.2, "nitrogen": 0.1}, "what": "one periodic stack of amorphous Al₀.₈Sn₀.₂O₁.₃₇N₀.₁₅ and GaN(0001), with two interfaces", "formula": "Al40Ga120Sn10H18N128O77", "method": "Quenched from the melt with the learned potential PET-MAD, and partly relaxed in r²SCAN with the channel's inner planes held. The barriers use this stack's line-up, HSE06 edges for the channel, and dielectric-dependent PBE0 edges for the vibrating glass. The channel is two mirrored halves, whose backs are capped with hydrogen and face each other across a gap.", "check_against_measurements": {"summary": "Barriers for holes were compared with 18 photoemission values from three groups, mostly of simple oxides on GaN. A change of insulator within one group's values was 0.63 eV off, against 1.03 eV for predicting no change, but among the metal oxides alone it was hardly better than predicting no change. Barriers for electrons failed the same check (1.6 eV off, no better than no change), and oxynitrides, the interface's own dipole and the other properties are unchecked.", "properties": {"barrier for holes": {"bar": "missed, with an error in a change of 0.63 eV, where 0.5 was allowed and predicting no change gives 1.03", "least_change_taken_as_resolved": "0.65 eV"}}, "failed": {"barrier for electrons": "an error in a change of 1.63 eV, against a bar of 0.50 and 1.60 for predicting no change"}}, "known_limit": "Against 12 measured cases on GaN and SiC, ten of this method's conduction edges were within about 0.8 eV, as often high as low. MgO's was about 3 eV too low, and that of an oxide of Al and Ti 1.5 eV too high. So a change in the barrier for electrons between insulators was no better than predicting none.", "caveats": ["By our own rule, a cell is partly crystallised if its cations' strongest Bragg peak is over half a perfect crystal's. Glassy ones have 0.15 to 0.4 of it, and some lie between.", "The hybrid's gaps of these glasses can miss those of real films by about 2 eV either way. Silica's is 9.9 eV against a measured 8.9 (Afanas'ev and Stesmans, 2000), and MgO's barriers on GaN are 2.3 eV for holes and 0.1 for electrons, against a measured 1.2 and 2.8 (Supardan and colleagues, 2019)."], "against_photoemission": "This very pair wasn't compared. In the check's Al₂O₃ on GaN, the insulator's conduction edge over the channel's valence edge is 0.13 eV above the median of 3 series of measurements (whose values span 0.8 eV), and the barrier for holes is within 0.1 eV of the median of 2 series of measurements (whose values span 0.8 eV). Nitrogen moves the valence edge, and this design may miss by another amount.", "quench_ps": 13.8, "partly_crystallised": false, "strongest_bragg_peak_of_the_cations": 0.282, "barriers_ev": {"electrons": 1.032, "holes": 0.667}, "r2scan_gap_at_one_k_point_ev": 1.328, "largest_force_left_ev_angstrom": 0.09, "structure_from_learned_potential": {"lattice_angstrom": [[9.567, 5.524, 0.0], [-9.567, 5.524, 0.0], [0.0, 0.0, 45.642]], "sites_fractional": [["Ga", 0.0005, 0.4956, 0.6124], ["Ga", 0.1666, 0.8248, 0.6162], ["Ga", 0.0001, 0.0029, 0.6179], ["Ga", 0.1691, 0.3353, 0.6123], ["Ga", 0.3364, 0.6662, 0.6136], ["Ga", 0.3301, 0.1605, 0.6177], ["Ga", 0.5005, 0.496, 0.6148], ["Ga", 0.6658, 0.8337, 0.6139], ["Ga", 0.4981, 0.9997, 0.6183], ["Ga", 0.6695, 0.3346, 0.6152], ["Ga", 0.8339, 0.6702, 0.6136], ["Ga", 0.8316, 0.1611, 0.6136], ["N", 0.1686, 0.6638, 0.6002], ["N", 0.3307, 0.9951, 0.6023], ["N", 0.1679, 0.1657, 0.6018], ["N", 0.3362, 0.5007, 0.5995], ["N", 0.4997, 0.8359, 0.6006], ["N", 0.4981, 0.3263, 0.6018], ["N", 0.665, 0.6656, 0.6006], ["N", 0.8343, 0.9958, 0.5998], ["N", 0.6634, 0.1648, 0.6015], ["N", 0.8346, 0.5021, 0.6005], ["N", 0.0048, 0.8359, 0.6022], ["N", 0.9992, 0.329, 0.599], ["Ga", 0.1674, 0.6671, 0.5576], ["Ga", 0.3335, 0.9995, 0.5591], ["Ga", 0.1668, 0.1655, 0.5586], ["Ga", 0.334, 0.5005, 0.5573], ["Ga", 0.5001, 0.8347, 0.5581], ["Ga", 0.4992, 0.3315, 0.5586], ["Ga", 0.6661, 0.6667, 0.5578], ["Ga", 0.8341, 0.9994, 0.5578], ["Ga", 0.6655, 0.1658, 0.5585], ["Ga", 0.8329, 0.4999, 0.5577], ["Ga", 0.0015, 0.8347, 0.5587], ["Ga", 0.9997, 0.3323, 0.557], ["N", 0.0, 0.5, 0.5438], ["N", 0.1667, 0.8333, 0.5438], ["N", 0.0, 0.0, 0.5438], ["N", 0.1667, 0.3333, 0.5438], ["N", 0.3333, 0.6667, 0.5438], ["N", 0.3333, 0.1667, 0.5438], ["N", 0.5, 0.5, 0.5438], ["N", 0.6667, 0.8333, 0.5438], ["N", 0.5, 0.0, 0.5438], ["N", 0.6667, 0.3333, 0.5438], ["N", 0.8333, 0.6667, 0.5438], ["N", 0.8333, 0.1667, 0.5438], ["Ga", 0.0, 0.5, 0.5009], ["Ga", 0.1667, 0.8333, 0.5009], ["Ga", 0.0, 0.0, 0.5009], ["Ga", 0.1667, 0.3333, 0.5009], ["Ga", 0.3333, 0.6667, 0.5009], ["Ga", 0.3333, 0.1667, 0.5009], ["Ga", 0.5, 0.5, 0.5009], ["Ga", 0.6667, 0.8333, 0.5009], ["Ga", 0.5, 0.0, 0.5009], ["Ga", 0.6667, 0.3333, 0.5009], ["Ga", 0.8333, 0.6667, 0.5009], ["Ga", 0.8333, 0.1667, 0.5009], ["N", 0.1667, 0.6667, 0.4869], ["N", 0.3333, 1.0, 0.4869], ["N", 0.1667, 0.1667, 0.4869], ["N", 0.3333, 0.5, 0.4869], ["N", 0.5, 0.8333, 0.4869], ["N", 0.5, 0.3333, 0.4869], ["N", 0.6667, 0.6667, 0.4869], ["N", 0.8333, 1.0, 0.4869], ["N", 0.6667, 0.1667, 0.4869], ["N", 0.8333, 0.5, 0.4869], ["N", 0.0, 0.8333, 0.4869], ["N", 1.0, 0.3333, 0.4869], ["Ga", 0.1667, 0.6667, 0.444], ["Ga", 0.3333, 1.0, 0.444], ["Ga", 0.1667, 0.1667, 0.444], ["Ga", 0.3333, 0.5, 0.444], ["Ga", 0.5, 0.8333, 0.444], ["Ga", 0.5, 0.3333, 0.444], ["Ga", 0.6667, 0.6667, 0.444], ["Ga", 0.8333, 1.0, 0.444], ["Ga", 0.6667, 0.1667, 0.444], ["Ga", 0.8333, 0.5, 0.444], ["Ga", 0.0, 0.8333, 0.444], ["Ga", 1.0, 0.3333, 0.444], ["N", 0.0, 0.5, 0.43], ["N", 0.1667, 0.8333, 0.43], ["N", 0.0, 0.0, 0.43], ["N", 0.1667, 0.3333, 0.43], ["N", 0.3333, 0.6667, 0.43], ["N", 0.3333, 0.1667, 0.43], ["N", 0.5, 0.5, 0.43], ["N", 0.6667, 0.8333, 0.43], ["N", 0.5, 0.0, 0.43], ["N", 0.6667, 0.3333, 0.43], ["N", 0.8333, 0.6667, 0.43], ["N", 0.8333, 0.1667, 0.43], ["Ga", 0.0, 0.5, 0.3871], ["Ga", 0.1667, 0.8333, 0.3871], ["Ga", 0.0, 0.0, 0.3871], ["Ga", 0.1667, 0.3333, 0.3871], ["Ga", 0.3333, 0.6667, 0.3871], ["Ga", 0.3333, 0.1667, 0.3871], ["Ga", 0.5, 0.5, 0.3871], ["Ga", 0.6667, 0.8333, 0.3871], ["Ga", 0.5, 0.0, 0.3871], ["Ga", 0.6667, 0.3333, 0.3871], ["Ga", 0.8333, 0.6667, 0.3871], ["Ga", 0.8333, 0.1667, 0.3871], ["N", 0.1667, 0.6667, 0.3731], ["N", 0.3333, 1.0, 0.3731], ["N", 0.1667, 0.1667, 0.3731], ["N", 0.3333, 0.5, 0.3731], ["N", 0.5, 0.8333, 0.3731], ["N", 0.5, 0.3333, 0.3731], ["N", 0.6667, 0.6667, 0.3731], ["N", 0.8333, 1.0, 0.3731], ["N", 0.6667, 0.1667, 0.3731], ["N", 0.8333, 0.5, 0.3731], ["N", 0.0, 0.8333, 0.3731], ["N", 1.0, 0.3333, 0.3731], ["H", 0.3333, 1.0, 0.3508], ["H", 0.1667, 0.1667, 0.3508], ["H", 0.3333, 0.5, 0.3508], ["H", 0.5, 0.8333, 0.3508], ["H", 0.6667, 0.6667, 0.3508], ["H", 0.6667, 0.1667, 0.3508], ["H", 0.8333, 0.5, 0.3508], ["H", 0.0, 0.8333, 0.3508], ["H", 1.0, 0.3333, 0.3508], ["Ga", 0.0014, 0.497, 0.0025], ["Ga", 0.1697, 0.8266, 0.0], ["Ga", 0.0042, 0.0013, 0.0014], ["Ga", 0.1718, 0.3328, 0.999], ["Ga", 0.3326, 0.6625, 0.0008], ["Ga", 0.3325, 0.1627, 0.0003], ["Ga", 0.503, 0.5008, 0.0007], ["Ga", 0.6727, 0.8315, 0.0001], ["Ga", 0.5002, 0.0, 0.0003], ["Ga", 0.6738, 0.335, 0.0013], ["Ga", 0.8318, 0.6624, 0.0006], ["Ga", 0.8332, 0.1604, 0.0008], ["N", 0.1683, 0.6636, 0.0157], ["N", 0.3333, 0.9972, 0.0143], ["N", 0.1711, 0.1683, 0.0147], ["N", 0.3349, 0.4974, 0.0146], ["N", 0.5033, 0.833, 0.0121], ["N", 0.5018, 0.3305, 0.0126], ["N", 0.6685, 0.6661, 0.0153], ["N", 0.8351, 0.9971, 0.015], ["N", 0.6678, 0.1639, 0.0145], ["N", 0.8362, 0.5001, 0.0159], ["N", 0.0027, 0.8311, 0.0125], ["N", 0.0017, 0.3274, 0.013], ["Ga", 0.1671, 0.6667, 0.0576], ["Ga", 0.3332, 0.9996, 0.057], ["Ga", 0.1676, 0.1675, 0.0572], ["Ga", 0.3333, 0.4994, 0.057], ["Ga", 0.5007, 0.8333, 0.0563], ["Ga", 0.5002, 0.3331, 0.0565], ["Ga", 0.667, 0.6667, 0.0574], ["Ga", 0.8333, 0.9995, 0.0574], ["Ga", 0.6669, 0.1663, 0.0571], ["Ga", 0.8336, 0.5003, 0.0577], ["Ga", 0.0004, 0.8327, 0.0564], ["Ga", 0.0006, 0.3322, 0.0567], ["N", 0.0, 0.5, 0.0709], ["N", 0.1667, 0.8333, 0.0709], ["N", 0.0, 0.0, 0.0709], ["N", 0.1667, 0.3333, 0.0709], ["N", 0.3333, 0.6667, 0.0709], ["N", 0.3333, 0.1667, 0.0709], ["N", 0.5, 0.5, 0.0709], ["N", 0.6667, 0.8333, 0.0709], ["N", 0.5, 0.0, 0.0709], ["N", 0.6667, 0.3333, 0.0709], ["N", 0.8333, 0.6667, 0.0709], ["N", 0.8333, 0.1667, 0.0709], ["Ga", 0.0, 0.5, 0.1138], ["Ga", 0.1667, 0.8333, 0.1138], ["Ga", 0.0, 0.0, 0.1138], ["Ga", 0.1667, 0.3333, 0.1138], ["Ga", 0.3333, 0.6667, 0.1138], ["Ga", 0.3333, 0.1667, 0.1138], ["Ga", 0.5, 0.5, 0.1138], ["Ga", 0.6667, 0.8333, 0.1138], ["Ga", 0.5, 0.0, 0.1138], ["Ga", 0.6667, 0.3333, 0.1138], ["Ga", 0.8333, 0.6667, 0.1138], ["Ga", 0.8333, 0.1667, 0.1138], ["N", 0.1667, 0.6667, 0.1278], ["N", 0.3333, 1.0, 0.1278], ["N", 0.1667, 0.1667, 0.1278], ["N", 0.3333, 0.5, 0.1278], ["N", 0.5, 0.8333, 0.1278], ["N", 0.5, 0.3333, 0.1278], ["N", 0.6667, 0.6667, 0.1278], ["N", 0.8333, 1.0, 0.1278], ["N", 0.6667, 0.1667, 0.1278], ["N", 0.8333, 0.5, 0.1278], ["N", 0.0, 0.8333, 0.1278], ["N", 1.0, 0.3333, 0.1278], ["Ga", 0.1667, 0.6667, 0.1707], ["Ga", 0.3333, 1.0, 0.1707], ["Ga", 0.1667, 0.1667, 0.1707], ["Ga", 0.3333, 0.5, 0.1707], ["Ga", 0.5, 0.8333, 0.1707], ["Ga", 0.5, 0.3333, 0.1707], ["Ga", 0.6667, 0.6667, 0.1707], ["Ga", 0.8333, 1.0, 0.1707], ["Ga", 0.6667, 0.1667, 0.1707], ["Ga", 0.8333, 0.5, 0.1707], ["Ga", 0.0, 0.8333, 0.1707], ["Ga", 1.0, 0.3333, 0.1707], ["N", 0.0, 0.5, 0.1847], ["N", 0.1667, 0.8333, 0.1847], ["N", 0.0, 0.0, 0.1847], ["N", 0.1667, 0.3333, 0.1847], ["N", 0.3333, 0.6667, 0.1847], ["N", 0.3333, 0.1667, 0.1847], ["N", 0.5, 0.5, 0.1847], ["N", 0.6667, 0.8333, 0.1847], ["N", 0.5, 0.0, 0.1847], ["N", 0.6667, 0.3333, 0.1847], ["N", 0.8333, 0.6667, 0.1847], ["N", 0.8333, 0.1667, 0.1847], ["Ga", 0.0, 0.5, 0.2276], ["Ga", 0.1667, 0.8333, 0.2276], ["Ga", 0.0, 0.0, 0.2276], ["Ga", 0.1667, 0.3333, 0.2276], ["Ga", 0.3333, 0.6667, 0.2276], ["Ga", 0.3333, 0.1667, 0.2276], ["Ga", 0.5, 0.5, 0.2276], ["Ga", 0.6667, 0.8333, 0.2276], ["Ga", 0.5, 0.0, 0.2276], ["Ga", 0.6667, 0.3333, 0.2276], ["Ga", 0.8333, 0.6667, 0.2276], ["Ga", 0.8333, 0.1667, 0.2276], ["N", 0.1667, 0.6667, 0.2416], ["N", 0.3333, 1.0, 0.2416], ["N", 0.1667, 0.1667, 0.2416], ["N", 0.3333, 0.5, 0.2416], ["N", 0.5, 0.8333, 0.2416], ["N", 0.5, 0.3333, 0.2416], ["N", 0.6667, 0.6667, 0.2416], ["N", 0.8333, 1.0, 0.2416], ["N", 0.6667, 0.1667, 0.2416], ["N", 0.8333, 0.5, 0.2416], ["N", 0.0, 0.8333, 0.2416], ["N", 1.0, 0.3333, 0.2416], ["H", 0.3333, 1.0, 0.264], ["H", 0.1667, 0.1667, 0.264], ["H", 0.3333, 0.5, 0.264], ["H", 0.5, 0.8333, 0.264], ["H", 0.6667, 0.6667, 0.264], ["H", 0.6667, 0.1667, 0.264], ["H", 0.8333, 0.5, 0.264], ["H", 0.0, 0.8333, 0.264], ["H", 1.0, 0.3333, 0.264], ["Sn", 0.8436, 0.9985, 0.9354], ["Al", 0.7396, 0.7601, 0.7337], ["N", 0.2023, 0.2193, 0.7983], ["Sn", 0.1553, 0.1263, 0.6888], ["O", 0.8039, 0.8387, 0.6997], ["O", 0.6949, 0.3578, 0.6562], ["Al", 0.9373, 0.8261, 0.6798], ["Al", 0.4696, 0.4222, 0.7224], ["O", 0.6763, 0.4551, 0.7628], ["O", 0.7188, 0.8291, 0.9601], ["O", 0.1212, 0.5631, 0.8015], ["O", 0.914, 0.6048, 0.6966], ["O", 0.7284, 0.0394, 0.7028], ["Sn", 0.0467, 0.4103, 0.7261], ["Al", 0.5292, 0.9891, 0.7947], ["O", 0.0092, 0.6513, 0.921], ["Al", 0.0032, 0.3175, 0.6688], ["Sn", 0.355, 0.5217, 0.9342], ["O", 0.2058, 0.3401, 0.958], ["O", 0.9414, 0.4177, 0.8868], ["O", 0.5647, 0.6254, 0.7431], ["Al", 0.8887, 0.6495, 0.8942], ["Al", 0.7587, 0.3559, 0.8817], ["O", 0.1789, 0.363, 0.6531], ["O", 0.0014, 0.5149, 0.9629], ["O", 0.175, 0.7892, 0.658], ["O", 0.3571, 0.3231, 0.852], ["O", 0.0623, 0.0676, 0.8431], ["O", 0.7886, 0.1191, 0.9602], ["O", 0.4124, 0.531, 0.8059], ["O", 0.8269, 0.5487, 0.8604], ["O", 0.4855, 0.7164, 0.8574], ["O", 0.3708, 0.4981, 0.7055], ["N", 0.9781, 0.9971, 0.6593], ["Al", 0.1481, 0.6432, 0.9413], ["O", 0.6871, 0.1791, 0.9095], ["Al", 0.07, 0.621, 0.6784], ["O", 0.1682, 0.5804, 0.703], ["O", 0.7732, 0.7984, 0.8524], ["O", 0.2983, 0.1196, 0.9595], ["Al", 0.4136, 0.639, 0.7301], ["O", 0.0666, 0.2508, 0.7013], ["Al", 0.8528, 0.5098, 0.9436], ["O", 0.4967, 0.7972, 0.7094], ["Sn", 0.7727, 0.6263, 0.8268], ["O", 0.0308, 0.8235, 0.8768], ["O", 0.8951, 0.339, 0.6969], ["Sn", 0.1997, 0.4114, 0.8028], ["Al", 0.6226, 0.3173, 0.7903], ["O", 0.2993, 0.6353, 0.9615], ["O", 0.1514, 0.7911, 0.7633], ["O", 0.5437, 0.0029, 0.7558], ["O", 0.6142, 0.2225, 0.7135], ["N", 0.0086, 0.0887, 0.9064], ["Al", 0.6703, 0.0621, 0.8818], ["O", 0.2881, 0.9858, 0.9079], ["O", 0.5379, 0.6664, 0.9165], ["Al", 0.1859, 0.9118, 0.7339], ["Al", 0.7707, 0.1882, 0.819], ["Al", 0.2157, 0.9014, 0.8749], ["O", 0.3197, 0.2296, 0.7181], ["O", 0.7153, 0.887, 0.7535], ["Al", 0.2918, 0.2011, 0.7624], ["O", 0.4042, 0.3904, 0.7595], ["O", 0.7534, 0.4722, 0.9111], ["Al", 0.6696, 0.1731, 0.9464], ["Al", 0.0149, 0.1074, 0.8075], ["O", 0.9364, 0.4947, 0.7482], ["Al", 0.9651, 0.4487, 0.783], ["Al", 0.0018, 0.8352, 0.7766], ["Al", 0.4864, 0.1111, 0.7365], ["O", 0.4998, 0.0408, 0.9592], ["O", 0.5016, 0.9778, 0.8643], ["Al", 0.8108, 0.5431, 0.7357], ["O", 0.2365, 0.7544, 0.8645], ["Al", 0.7473, 0.5175, 0.6758], ["O", 0.9418, 0.211, 0.8139], ["Al", 0.2984, 0.9628, 0.6767], ["Al", 0.3276, 0.9853, 0.9439], ["Al", 0.4142, 0.5262, 0.8452], ["Al", 0.5464, 0.5247, 0.7813], ["Al", 0.4986, 0.8313, 0.6707], ["O", 0.6758, 0.6957, 0.7979], ["N", 0.8419, 0.1622, 0.6543], ["O", 0.7907, 0.74, 0.9075], ["O", 0.4806, 0.4791, 0.654], ["Sn", 0.1251, 0.532, 0.8719], ["O", 0.6818, 0.9848, 0.8073], ["O", 0.9212, 0.9425, 0.7916], ["O", 0.0125, 0.0457, 0.9625], ["N", 0.4827, 0.9898, 0.6612], ["Sn", 0.1845, 0.1756, 0.9331], ["O", 0.721, 0.3366, 0.9622], ["Al", 0.4023, 0.8085, 0.8471], ["O", 0.4474, 0.1837, 0.7666], ["O", 0.515, 0.5354, 0.9613], ["Sn", 0.9402, 0.9401, 0.8742], ["O", 0.7214, 0.941, 0.8952], ["O", 0.6534, 0.4985, 0.7082], ["O", 0.6018, 0.4424, 0.8131], ["O", 0.0193, 0.4854, 0.6521], ["O", 0.8709, 0.7278, 0.7477], ["O", 0.2953, 0.1111, 0.6581], ["O", 0.3703, 0.6667, 0.6548], ["O", 0.317, 0.6485, 0.7582], ["Al", 0.8115, 0.9886, 0.6743], ["O", 0.9527, 0.7187, 0.8064], ["Sn", 0.6934, 0.1844, 0.6792], ["Al", 0.6289, 0.7279, 0.8813], ["O", 0.3577, 0.3456, 0.9125], ["Al", 0.2411, 0.7155, 0.7814], ["N", 0.5715, 0.1507, 0.8127], ["O", 0.3792, 0.8322, 0.8081], ["O", 0.214, 0.8205, 0.9604], ["O", 0.7538, 0.2024, 0.8574], ["O", 0.3504, 0.9744, 0.7161], ["Al", 0.6745, 0.665, 0.9406], ["Al", 0.4951, 0.1292, 0.8487], ["Al", 0.2456, 0.1686, 0.8351], ["O", 0.5648, 0.2765, 0.8732], ["O", 0.8051, 0.3475, 0.7994], ["O", 0.7946, 0.6212, 0.9613], ["O", 0.8283, 0.6766, 0.6543], ["O", 0.2145, 0.5669, 0.9126], ["N", 0.1098, 0.9198, 0.6989], ["N", 0.2228, 0.4641, 0.8472], ["Al", 0.3452, 0.5002, 0.6674], ["O", 0.6578, 0.8601, 0.6542], ["O", 0.3033, 0.0496, 0.8487], ["Al", 0.739, 0.8745, 0.7917], ["Al", 0.623, 0.9407, 0.7312], ["Al", 0.4753, 0.3684, 0.8808], ["O", 0.5587, 0.5451, 0.8689], ["O", 0.0575, 0.3576, 0.767], ["O", 0.1505, 0.0123, 0.7593]]}, "structure_after_r2scan": {"lattice_angstrom": [[9.567, 5.524, 0.0], [-9.567, 5.524, 0.0], [0.0, 0.0, 45.642]], "sites_fractional": [["Ga", 0.9992, 0.4986, 0.6124], ["Ga", 0.1648, 0.8273, 0.616], ["Ga", 0.9975, 0.0057, 0.6174], ["Ga", 0.167, 0.3377, 0.6122], ["Ga", 0.335, 0.6688, 0.6133], ["Ga", 0.3278, 0.1629, 0.6173], ["Ga", 0.498, 0.4982, 0.6146], ["Ga", 0.6635, 0.8362, 0.6139], ["Ga", 0.4954, 0.0026, 0.6179], ["Ga", 0.6678, 0.3381, 0.615], ["Ga", 0.8324, 0.673, 0.6135], ["Ga", 0.8293, 0.1641, 0.6133], ["N", 0.1672, 0.6663, 0.6001], ["N", 0.3283, 0.9976, 0.602], ["N", 0.1661, 0.1684, 0.6016], ["N", 0.3342, 0.503, 0.5994], ["N", 0.4979, 0.8385, 0.6005], ["N", 0.4963, 0.3289, 0.6017], ["N", 0.6633, 0.668, 0.6007], ["N", 0.8318, 0.9983, 0.5997], ["N", 0.6615, 0.1679, 0.6014], ["N", 0.8334, 0.5049, 0.6005], ["N", 0.0031, 0.8385, 0.6021], ["N", 0.9976, 0.3319, 0.599], ["Ga", 0.1673, 0.6673, 0.5576], ["Ga", 0.3332, 0.9998, 0.559], ["Ga", 0.1666, 0.166, 0.5585], ["Ga", 0.3338, 0.5007, 0.5573], ["Ga", 0.5, 0.8349, 0.558], ["Ga", 0.499, 0.3319, 0.5586], ["Ga", 0.6659, 0.667, 0.5579], ["Ga", 0.8337, 0.9996, 0.5578], ["Ga", 0.6651, 0.1662, 0.5585], ["Ga", 0.8329, 0.5004, 0.5577], ["Ga", 0.0013, 0.8349, 0.5588], ["Ga", 0.9996, 0.3327, 0.5571], ["N", 0.0, 0.5, 0.5438], ["N", 0.1667, 0.8333, 0.5438], ["N", 0.0, 0.0, 0.5438], ["N", 0.1667, 0.3333, 0.5438], ["N", 0.3333, 0.6667, 0.5438], ["N", 0.3333, 0.1667, 0.5438], ["N", 0.5, 0.5, 0.5438], ["N", 0.6667, 0.8333, 0.5438], ["N", 0.5, 0.0, 0.5438], ["N", 0.6667, 0.3333, 0.5438], ["N", 0.8333, 0.6667, 0.5438], ["N", 0.8333, 0.1667, 0.5438], ["Ga", 0.0, 0.5, 0.5009], ["Ga", 0.1667, 0.8333, 0.5009], ["Ga", 0.0, 0.0, 0.5009], ["Ga", 0.1667, 0.3333, 0.5009], ["Ga", 0.3333, 0.6667, 0.5009], ["Ga", 0.3333, 0.1667, 0.5009], ["Ga", 0.5, 0.5, 0.5009], ["Ga", 0.6667, 0.8333, 0.5009], ["Ga", 0.5, 0.0, 0.5009], ["Ga", 0.6667, 0.3333, 0.5009], ["Ga", 0.8333, 0.6667, 0.5009], ["Ga", 0.8333, 0.1667, 0.5009], ["N", 0.1667, 0.6667, 0.4869], ["N", 0.3333, 1.0, 0.4869], ["N", 0.1667, 0.1667, 0.4869], ["N", 0.3333, 0.5, 0.4869], ["N", 0.5, 0.8333, 0.4869], ["N", 0.5, 0.3333, 0.4869], ["N", 0.6667, 0.6667, 0.4869], ["N", 0.8333, 1.0, 0.4869], ["N", 0.6667, 0.1667, 0.4869], ["N", 0.8333, 0.5, 0.4869], ["N", 0.0, 0.8333, 0.4869], ["N", 1.0, 0.3333, 0.4869], ["Ga", 0.1667, 0.6667, 0.444], ["Ga", 0.3333, 1.0, 0.444], ["Ga", 0.1667, 0.1667, 0.444], ["Ga", 0.3333, 0.5, 0.444], ["Ga", 0.5, 0.8333, 0.444], ["Ga", 0.5, 0.3333, 0.444], ["Ga", 0.6667, 0.6667, 0.444], ["Ga", 0.8333, 1.0, 0.444], ["Ga", 0.6667, 0.1667, 0.444], ["Ga", 0.8333, 0.5, 0.444], ["Ga", 0.0, 0.8333, 0.444], ["Ga", 1.0, 0.3333, 0.444], ["N", 0.0, 0.5, 0.43], ["N", 0.1667, 0.8333, 0.43], ["N", 0.0, 0.0, 0.43], ["N", 0.1667, 0.3333, 0.43], ["N", 0.3333, 0.6667, 0.43], ["N", 0.3333, 0.1667, 0.43], ["N", 0.5, 0.5, 0.43], ["N", 0.6667, 0.8333, 0.43], ["N", 0.5, 0.0, 0.43], ["N", 0.6667, 0.3333, 0.43], ["N", 0.8333, 0.6667, 0.43], ["N", 0.8333, 0.1667, 0.43], ["Ga", 0.0, 0.5, 0.3871], ["Ga", 0.1667, 0.8333, 0.3871], ["Ga", 0.0, 0.0, 0.3871], ["Ga", 0.1667, 0.3333, 0.3871], ["Ga", 0.3333, 0.6667, 0.3871], ["Ga", 0.3333, 0.1667, 0.3871], ["Ga", 0.5, 0.5, 0.3871], ["Ga", 0.6667, 0.8333, 0.3871], ["Ga", 0.5, 0.0, 0.3871], ["Ga", 0.6667, 0.3333, 0.3871], ["Ga", 0.8333, 0.6667, 0.3871], ["Ga", 0.8333, 0.1667, 0.3871], ["N", 0.1667, 0.6667, 0.3731], ["N", 0.3333, 1.0, 0.3731], ["N", 0.1667, 0.1667, 0.3731], ["N", 0.3333, 0.5, 0.3731], ["N", 0.5, 0.8333, 0.3731], ["N", 0.5, 0.3333, 0.3731], ["N", 0.6667, 0.6667, 0.3731], ["N", 0.8333, 1.0, 0.3731], ["N", 0.6667, 0.1667, 0.3731], ["N", 0.8333, 0.5, 0.3731], ["N", 0.0, 0.8333, 0.3731], ["N", 1.0, 0.3333, 0.3731], ["H", 0.3333, 1.0, 0.3508], ["H", 0.1667, 0.1667, 0.3508], ["H", 0.3333, 0.5, 0.3508], ["H", 0.5, 0.8333, 0.3508], ["H", 0.6667, 0.6667, 0.3508], ["H", 0.6667, 0.1667, 0.3508], ["H", 0.8333, 0.5, 0.3508], ["H", 0.0, 0.8333, 0.3508], ["H", 1.0, 0.3333, 0.3508], ["Ga", 0.0009, 0.4993, 0.002], ["Ga", 0.1695, 0.8283, 0.9997], ["Ga", 0.0034, 0.0029, 0.0009], ["Ga", 0.1712, 0.3344, 0.9987], ["Ga", 0.3318, 0.6639, 0.0004], ["Ga", 0.3315, 0.1644, 0.0], ["Ga", 0.5024, 0.5026, 0.0001], ["Ga", 0.6722, 0.8331, 0.9999], ["Ga", 0.4997, 0.0018, 0.9998], ["Ga", 0.6735, 0.3368, 0.0009], ["Ga", 0.8307, 0.6637, 0.0002], ["Ga", 0.8326, 0.1618, 0.0003], ["N", 0.168, 0.6655, 0.0155], ["N", 0.3331, 0.9989, 0.0141], ["N", 0.1703, 0.1696, 0.0145], ["N", 0.3345, 0.4988, 0.0144], ["N", 0.5029, 0.8347, 0.012], ["N", 0.5014, 0.3323, 0.0124], ["N", 0.6678, 0.6675, 0.0151], ["N", 0.8349, 0.999, 0.0148], ["N", 0.6676, 0.1654, 0.0143], ["N", 0.8355, 0.5015, 0.0157], ["N", 0.0024, 0.8326, 0.0123], ["N", 0.0011, 0.3294, 0.0127], ["Ga", 0.167, 0.6669, 0.0575], ["Ga", 0.3332, 0.9998, 0.0568], ["Ga", 0.1675, 0.1677, 0.057], ["Ga", 0.3332, 0.4995, 0.0568], ["Ga", 0.5006, 0.8336, 0.0562], ["Ga", 0.5001, 0.3333, 0.0563], ["Ga", 0.6669, 0.6669, 0.0572], ["Ga", 0.8333, 0.9998, 0.0572], ["Ga", 0.6668, 0.1664, 0.0569], ["Ga", 0.8336, 0.5005, 0.0576], ["Ga", 0.0003, 0.8329, 0.0562], ["Ga", 0.0006, 0.3325, 0.0564], ["N", 0.0, 0.5, 0.0709], ["N", 0.1667, 0.8333, 0.0709], ["N", 0.0, 0.0, 0.0709], ["N", 0.1667, 0.3333, 0.0709], ["N", 0.3333, 0.6667, 0.0709], ["N", 0.3333, 0.1667, 0.0709], ["N", 0.5, 0.5, 0.0709], ["N", 0.6667, 0.8333, 0.0709], ["N", 0.5, 0.0, 0.0709], ["N", 0.6667, 0.3333, 0.0709], ["N", 0.8333, 0.6667, 0.0709], ["N", 0.8333, 0.1667, 0.0709], ["Ga", 0.0, 0.5, 0.1138], ["Ga", 0.1667, 0.8333, 0.1138], ["Ga", 0.0, 0.0, 0.1138], ["Ga", 0.1667, 0.3333, 0.1138], ["Ga", 0.3333, 0.6667, 0.1138], ["Ga", 0.3333, 0.1667, 0.1138], ["Ga", 0.5, 0.5, 0.1138], ["Ga", 0.6667, 0.8333, 0.1138], ["Ga", 0.5, 0.0, 0.1138], ["Ga", 0.6667, 0.3333, 0.1138], ["Ga", 0.8333, 0.6667, 0.1138], ["Ga", 0.8333, 0.1667, 0.1138], ["N", 0.1667, 0.6667, 0.1278], ["N", 0.3333, 1.0, 0.1278], ["N", 0.1667, 0.1667, 0.1278], ["N", 0.3333, 0.5, 0.1278], ["N", 0.5, 0.8333, 0.1278], ["N", 0.5, 0.3333, 0.1278], ["N", 0.6667, 0.6667, 0.1278], ["N", 0.8333, 1.0, 0.1278], ["N", 0.6667, 0.1667, 0.1278], ["N", 0.8333, 0.5, 0.1278], ["N", 0.0, 0.8333, 0.1278], ["N", 1.0, 0.3333, 0.1278], ["Ga", 0.1667, 0.6667, 0.1707], ["Ga", 0.3333, 1.0, 0.1707], ["Ga", 0.1667, 0.1667, 0.1707], ["Ga", 0.3333, 0.5, 0.1707], ["Ga", 0.5, 0.8333, 0.1707], ["Ga", 0.5, 0.3333, 0.1707], ["Ga", 0.6667, 0.6667, 0.1707], ["Ga", 0.8333, 1.0, 0.1707], ["Ga", 0.6667, 0.1667, 0.1707], ["Ga", 0.8333, 0.5, 0.1707], ["Ga", 0.0, 0.8333, 0.1707], ["Ga", 1.0, 0.3333, 0.1707], ["N", 0.0, 0.5, 0.1847], ["N", 0.1667, 0.8333, 0.1847], ["N", 0.0, 0.0, 0.1847], ["N", 0.1667, 0.3333, 0.1847], ["N", 0.3333, 0.6667, 0.1847], ["N", 0.3333, 0.1667, 0.1847], ["N", 0.5, 0.5, 0.1847], ["N", 0.6667, 0.8333, 0.1847], ["N", 0.5, 0.0, 0.1847], ["N", 0.6667, 0.3333, 0.1847], ["N", 0.8333, 0.6667, 0.1847], ["N", 0.8333, 0.1667, 0.1847], ["Ga", 0.0, 0.5, 0.2276], ["Ga", 0.1667, 0.8333, 0.2276], ["Ga", 0.0, 0.0, 0.2276], ["Ga", 0.1667, 0.3333, 0.2276], ["Ga", 0.3333, 0.6667, 0.2276], ["Ga", 0.3333, 0.1667, 0.2276], ["Ga", 0.5, 0.5, 0.2276], ["Ga", 0.6667, 0.8333, 0.2276], ["Ga", 0.5, 0.0, 0.2276], ["Ga", 0.6667, 0.3333, 0.2276], ["Ga", 0.8333, 0.6667, 0.2276], ["Ga", 0.8333, 0.1667, 0.2276], ["N", 0.1667, 0.6667, 0.2416], ["N", 0.3333, 1.0, 0.2416], ["N", 0.1667, 0.1667, 0.2416], ["N", 0.3333, 0.5, 0.2416], ["N", 0.5, 0.8333, 0.2416], ["N", 0.5, 0.3333, 0.2416], ["N", 0.6667, 0.6667, 0.2416], ["N", 0.8333, 1.0, 0.2416], ["N", 0.6667, 0.1667, 0.2416], ["N", 0.8333, 0.5, 0.2416], ["N", 0.0, 0.8333, 0.2416], ["N", 1.0, 0.3333, 0.2416], ["H", 0.3333, 1.0, 0.264], ["H", 0.1667, 0.1667, 0.264], ["H", 0.3333, 0.5, 0.264], ["H", 0.5, 0.8333, 0.264], ["H", 0.6667, 0.6667, 0.264], ["H", 0.6667, 0.1667, 0.264], ["H", 0.8333, 0.5, 0.264], ["H", 0.0, 0.8333, 0.264], ["H", 1.0, 0.3333, 0.264], ["Sn", 0.8401, 0.999, 0.9349], ["Al", 0.7329, 0.7654, 0.7332], ["N", 0.1954, 0.2255, 0.7977], ["Sn", 0.1508, 0.1322, 0.6883], ["O", 0.7988, 0.845, 0.6993], ["O", 0.6909, 0.3643, 0.6559], ["Al", 0.933, 0.8345, 0.6794], ["Al", 0.4642, 0.4296, 0.7222], ["O", 0.6693, 0.4623, 0.7626], ["O", 0.7139, 0.8308, 0.9598], ["O", 0.1147, 0.5694, 0.8013], ["O", 0.9075, 0.6064, 0.6968], ["O", 0.7214, 0.0439, 0.7024], ["Sn", 0.0397, 0.4155, 0.7261], ["Al", 0.5217, 0.9947, 0.7942], ["O", 0.006, 0.6543, 0.9202], ["Al", 0.9986, 0.3232, 0.6689], ["Sn", 0.3501, 0.5237, 0.9337], ["O", 0.2015, 0.341, 0.9577], ["O", 0.9359, 0.4203, 0.8866], ["O", 0.558, 0.6319, 0.7427], ["Al", 0.8838, 0.6542, 0.8937], ["Al", 0.7534, 0.361, 0.8811], ["O", 0.1747, 0.368, 0.6529], ["O", 0.999, 0.5208, 0.9627], ["O", 0.1702, 0.7931, 0.6578], ["O", 0.3498, 0.3273, 0.8515], ["O", 0.0562, 0.0734, 0.8423], ["O", 0.7876, 0.122, 0.9596], ["O", 0.4068, 0.5374, 0.8056], ["O", 0.8212, 0.5542, 0.86], ["O", 0.4805, 0.7223, 0.8571], ["O", 0.3658, 0.5054, 0.7052], ["N", 0.9737, 0.0044, 0.6588], ["Al", 0.1454, 0.647, 0.9408], ["O", 0.6824, 0.1836, 0.9092], ["Al", 0.0642, 0.6263, 0.6784], ["O", 0.1617, 0.5845, 0.7029], ["O", 0.767, 0.8019, 0.8526], ["O", 0.2976, 0.1245, 0.9593], ["Al", 0.4065, 0.6451, 0.7299], ["O", 0.0623, 0.2577, 0.7012], ["Al", 0.8504, 0.5137, 0.943], ["O", 0.4905, 0.8033, 0.7092], ["Sn", 0.7668, 0.6321, 0.8262], ["O", 0.0255, 0.8289, 0.8768], ["O", 0.8892, 0.3427, 0.6969], ["Sn", 0.1944, 0.4187, 0.8025], ["Al", 0.6162, 0.324, 0.7901], ["O", 0.2956, 0.6366, 0.9614], ["O", 0.146, 0.7987, 0.763], ["O", 0.5387, 0.0106, 0.7554], ["O", 0.6092, 0.23, 0.7132], ["N", 0.0054, 0.0925, 0.906], ["Al", 0.6657, 0.0676, 0.8814], ["O", 0.2823, 0.992, 0.9078], ["O", 0.5324, 0.6706, 0.9163], ["Al", 0.18, 0.9185, 0.7335], ["Al", 0.7623, 0.1937, 0.8184], ["Al", 0.2104, 0.9064, 0.8746], ["O", 0.315, 0.238, 0.7174], ["O", 0.7093, 0.8927, 0.7529], ["Al", 0.2853, 0.2083, 0.7618], ["O", 0.3969, 0.3973, 0.7592], ["O", 0.7493, 0.4764, 0.9108], ["Al", 0.668, 0.176, 0.946], ["Al", 0.0078, 0.1143, 0.8069], ["O", 0.9297, 0.4999, 0.7482], ["Al", 0.9584, 0.4544, 0.783], ["Al", 0.9951, 0.8427, 0.7761], ["Al", 0.4811, 0.1185, 0.7362], ["O", 0.4979, 0.0434, 0.9589], ["O", 0.4967, 0.9833, 0.864], ["Al", 0.8046, 0.5491, 0.7358], ["O", 0.2318, 0.7599, 0.8646], ["Al", 0.7428, 0.5232, 0.6759], ["O", 0.9329, 0.2157, 0.8135], ["Al", 0.293, 0.9676, 0.6764], ["Al", 0.3256, 0.9899, 0.9435], ["Al", 0.408, 0.5321, 0.8448], ["Al", 0.54, 0.5312, 0.7809], ["Al", 0.4942, 0.8369, 0.6704], ["O", 0.6701, 0.7027, 0.7975], ["N", 0.8371, 0.1679, 0.654], ["O", 0.7847, 0.7423, 0.9076], ["O", 0.4759, 0.4835, 0.6538], ["Sn", 0.1193, 0.5355, 0.8717], ["O", 0.674, 0.9899, 0.8068], ["O", 0.9146, 0.9493, 0.7911], ["O", 0.0092, 0.0445, 0.9619], ["N", 0.4776, 0.9947, 0.6607], ["Sn", 0.1807, 0.177, 0.9325], ["O", 0.7197, 0.3395, 0.9617], ["Al", 0.3967, 0.8139, 0.8468], ["O", 0.4409, 0.191, 0.766], ["O", 0.5113, 0.5366, 0.9607], ["Sn", 0.9361, 0.9459, 0.8733], ["O", 0.7171, 0.9468, 0.8951], ["O", 0.6476, 0.5061, 0.708], ["O", 0.5954, 0.4491, 0.8129], ["O", 0.0153, 0.4904, 0.6522], ["O", 0.8649, 0.7347, 0.7473], ["O", 0.2896, 0.1152, 0.6575], ["O", 0.367, 0.6716, 0.6545], ["O", 0.3097, 0.6541, 0.758], ["Al", 0.8068, 0.9946, 0.6741], ["O", 0.9472, 0.7264, 0.8061], ["Sn", 0.688, 0.1897, 0.6791], ["Al", 0.6222, 0.7315, 0.881], ["O", 0.3511, 0.3486, 0.9119], ["Al", 0.2341, 0.722, 0.7812], ["N", 0.5643, 0.1564, 0.8122], ["O", 0.3721, 0.8376, 0.8079], ["O", 0.212, 0.8242, 0.9598], ["O", 0.7467, 0.2082, 0.8569], ["O", 0.3453, 0.9824, 0.7159], ["Al", 0.6701, 0.6673, 0.9403], ["Al", 0.4893, 0.1339, 0.8483], ["Al", 0.2395, 0.1735, 0.8343], ["O", 0.5591, 0.2816, 0.8728], ["O", 0.798, 0.3536, 0.799], ["O", 0.7915, 0.6239, 0.9609], ["O", 0.8262, 0.6828, 0.6542], ["O", 0.2102, 0.57, 0.9124], ["N", 0.1059, 0.9255, 0.6981], ["N", 0.217, 0.4689, 0.847], ["Al", 0.3411, 0.5053, 0.6673], ["O", 0.6536, 0.8667, 0.6539], ["O", 0.2966, 0.0539, 0.8484], ["Al", 0.7321, 0.8808, 0.791], ["Al", 0.6164, 0.9468, 0.731], ["Al", 0.4686, 0.3724, 0.88], ["O", 0.5514, 0.5494, 0.8686], ["O", 0.0509, 0.3642, 0.7669], ["O", 0.1428, 0.0193, 0.7584]]}, "definitions": "The barrier for holes is the channel's valence edge less the insulator's, and that for electrons is the insulator's conduction edge less the channel's. By our own rule, the glass's valence edge passes over one filled level for every 20 anions, which in oxides usually puts it 0.2 to 0.7 eV under the highest, and with nitrogen can put it further. Its conduction edge passes over up to as many empty levels that are spread over fewer than ten atoms.", "run_times": ["r²SCAN and HSE06 on the channel's crystal (4 atoms): 11 s on 16 vCPUs (Intel Xeon).", "melt, quench and vibrations of the glass with PET-MAD, 6 runs (126 atoms): 1,376 to 3,179 s each on 4 vCPUs (AMD EPYC, Intel Xeon).", "r²SCAN relaxation of the glass in the DFT code, 6 runs (126 atoms): 186 to 390 s each on 16 vCPUs (Intel Xeon).", "levels of the glass in the DFT code, once with HSE06 and twice with dielectric-dependent PBE0, 6 runs (126 atoms): 310 to 476 s each on 16 vCPUs (Intel Xeon).", "melt and quench of the insulator on the channel with PET-MAD, 10 runs (303 atoms): 723 to 2,277 s each on 16 vCPUs (AMD EPYC, Intel Xeon).", "r²SCAN relaxation of the stack in the DFT code, 10 runs (393 atoms): 369 to 1,063 s each on 16 vCPUs (Intel Xeon)."]}